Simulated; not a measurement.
{"formula": "Ba2RhSn2", "space_group": "C2/m", "property": "electric field gradients and quadrupole couplings", "method": {"name": "r²SCAN", "program": "dft", "known_error": "In our tests on 74 crystals, 83 quadrupole couplings of various elements lay typically 10% from the measured ones, and within 25% four times in five, though small ones can be far off."}, "notes": ["The gradients are for atoms at rest. Vzz is the tensor's principal value of largest size. A coupling is the size of eQVzz/h, for the isotope's tabulated quadrupole moment Q (Stone, IAEA, INDC(NDS)-0833, 2021). A site's number counts its element's sites in the structure's order.", "Spin–orbit coupling is left out, which can move the gradients at and beside Sn. In our tests it moved some heavy elements' by next to nothing, and Bi's in Bi₂Se₃ by over half."], "caution": "Some of these results are doubtful; see the notes after them.", "structure": {"cell": {"a": 12.444, "b": 4.815, "c": 11.955, "beta": 116.6}, "sites": [["Ba", "4i", 0.0139, 0, 0.1619], ["Ba", "4i", 0.1887, 0, 0.6094], ["Rh", "4i", 0.2926, 0, 0.1589], ["Sn", "4i", 0.3008, 0, 0.9371], ["Sn", "4i", 0.4961, 0, 0.6268]], "relaxed_in": "r²SCAN", "starting_structure": "a calculated one from the Open Quantum Materials Database"}, "values": {"sites": {"Ba1": {"Vzz_1e21_V_per_m2": 7.25, "asymmetry": 0.66, "Vzz_axis": "at 86° to its shortest bond (to Rh)", "isotope": "137Ba", "quadrupole_coupling_size_MHz": 41.4, "highest_NQR_line_MHz": 22.2}, "Ba2": {"Vzz_1e21_V_per_m2": -3.49, "asymmetry": 0.42, "Vzz_axis": "towards a neighbouring Sn", "isotope": "137Ba", "quadrupole_coupling_size_MHz": 19.9, "highest_NQR_line_MHz": 10.3}, "Rh": {"Vzz_1e21_V_per_m2": 5.81, "asymmetry": 0.23}, "Sn1": {"Vzz_1e21_V_per_m2": -7.97, "asymmetry": 0.78}, "Sn2": {"Vzz_1e21_V_per_m2": 15.4, "asymmetry": 0.07}}}, "ground_state": {"method": "r²SCAN", "program": "dft", "energy_above_hull_meV_per_atom": 73, "magnetic_order": "none"}, "notes_on_the_results": {"notes": ["At Rh, Sn1 and Sn2, a coarser mesh of k-points may change the gradient by up to a quarter, or by 0.04 × 10²¹ V/m² where it is small."]}, "run_times": {"this_property": ["r²SCAN single point with electric field gradients, 2 runs (10 atoms): 24 s (588 k-points) and 46 s (1,512 k-points) on 16 vCPUs (AMD EPYC)."]}}